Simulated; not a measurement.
{"formula": "InVTe2O8", "space_group": "P2_1/c", "property": "orbital make-up of the electronic states", "method": {"name": "r²SCAN+rVV10, with Löwdin's projections of the states", "program": "our DFT code", "known_error": "In our tests on 61 crystals, our DFT code and VASP agreed within 0.05 eV on a centre and 1 point on a share nine times in ten, but another choice of orbitals often changes a share by 10 to 60% of itself, and typically moves a centre by 0.1 eV, or by 0.3 for an early metal's d and 0.7 for a metal's p."}, "notes": ["Our DFT code projects the states on free atoms' orbitals, made orthogonal by Löwdin's method, and our own script averages over energy, so counts and shares are approximate.", "A shell's centre is the mean energy of the middle 80% of its filled states, over all its element's atoms, and its marks are the means around their 10% and 90% points. Its count includes its share of the bonds, so a formally empty shell has one too.", "What a shell has below the lowest energy that is counted, as in the 2s bands of N, O and F, is left out, so its count can be short.", "Energies are from the valence-band top, and states are counted down to −12 eV, or −17 for In 5s and Te 5s. A shell may have gaps between its marks, so its centre is a mean and needn't be a level. Weight in a distant band can pull a mark far out, and the centre too.", "The shares of the highest filled and the lowest empty state are means over any states that are degenerate with them. Those within 0.3 eV can differ, since a flatter band nearby can outweigh that state.", "The rest of the states lies in shells that aren't named, such as most elements' outer s, or in no orbital, as between the atoms. Most metals' empty p shells aren't projected on, so their neighbours' counts and shares take in part of that weight.", "These states are calculated without spin–orbit coupling, which would split In 5p and Te 5p.", "The remaining notes are on the crystal's structure and ground state.", "In our tests on thirteen oxides of pentavalent V, the gap in r²SCAN was from 13% narrower than the measured one to 30% wider, and more often wider."], "structure": {"cell": {"a": 7.831, "b": 5.122, "c": 17.894, "beta": 112.01}, "sites": [["In", "4e", 0.0231, 0.2216, 0.1748], ["V", "4e", 0.2879, 0.2029, 0.4265], ["Te", "4e", 0.2049, 0.6505, 0.0669], ["Te", "4e", 0.3525, 0.7359, 0.2796], ["O", "4e", 0.0323, 0.1096, 0.5678], ["O", "4e", 0.0985, 0.1075, 0.904], ["O", "4e", 0.1173, 0.5639, 0.2516], ["O", "4e", 0.2426, 0.5687, 0.8597], ["O", "4e", 0.274, 0.0302, 0.2143], ["O", "4e", 0.3443, 0.0845, 0.5284], ["O", "4e", 0.3592, 0.5587, 0.176], ["O", "4e", 0.4524, 0.1257, 0.9169]], "relaxed_in": "r²SCAN+rVV10", "starting_structure": "a measured one from the Crystallography Open Database"}, "values": {"filled_shells": {"In 5s": {"electrons_per_atom": 0.5, "centre_eV": -5.26, "lower_mark_eV": -7.3, "upper_mark_eV": -2.8}, "In 5p": {"electrons_per_atom": 0.7, "centre_eV": -3.65, "lower_mark_eV": -5.6, "upper_mark_eV": -1.5}, "V 3d": {"electrons_per_atom": 2.9, "centre_eV": -3.17, "lower_mark_eV": -5.0, "upper_mark_eV": -1.7}, "Te 5s": {"electrons_per_atom": 1.4, "centre_eV": -7.91, "lower_mark_eV": -10.5, "upper_mark_eV": -0.7}, "Te 5p": {"electrons_per_atom": 1.8, "centre_eV": -4.14, "lower_mark_eV": -5.9, "upper_mark_eV": -0.9}, "O 2p": {"electrons_per_atom": 4.9, "centre_eV": -2.47, "lower_mark_eV": -5.4, "upper_mark_eV": -0.7}}, "shares_within_0.3_eV_of_the_valence_band_top_percent": {"O 2p": 71, "Te 5s": 12, "Te 5p": 11, "V 3d": 2, "In 5p": 1, "the rest": 3}, "shares_within_0.3_eV_of_the_conduction_band_bottom_percent": {"V 3d": 62, "O 2p": 20, "Te 5p": 12, "In 5p": 1, "the rest": 5}, "shares_of_the_highest_filled_state_percent": {"O 2p": 75, "Te 5s": 11, "Te 5p": 9, "V 3d": 1, "the rest": 2}, "shares_of_the_lowest_empty_state_percent": {"V 3d": 61, "O 2p": 17, "Te 5p": 15, "the rest": 6}}, "ground_state": {"method": "r²SCAN+rVV10", "program": "our DFT code", "energy_above_hull_meV_per_atom": 0, "magnetic_order": "none"}, "run_times": {"this_property": ["Our DFT code, r²SCAN+rVV10 single point with density of states (48 atoms, 60 k-points, 308-point k-mesh for the density of states): 2.6 min on 16 vCPUs (AMD EPYC)."]}}